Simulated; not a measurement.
{"formula": "ErPO4", "space_group": "I4_1/amd", "property": "relaxed structure and ground state", "method": {"name": "revPBE", "program": "our DFT code", "in_general": "The crystal is relaxed with density functional theory in our DFT code, a plane-wave PAW code, using revPBE, a GGA functional, with spin. DFT starts from a learned potential's guess (PET-MAD or PET-OMat) where that lies near the starting structure, and from the starting structure too where the guess goes far. A few collinear magnetic orders are tried wherever a moment survives, and the relaxation keeps the starting symmetry unless such an order lowers it. All this is at 0 K, for perfectly ordered crystals, without zero-point energy, spin–orbit coupling, a Hubbard U or long-range dispersion forces.", "caveats": ["Holding 4f in the core can leave false steps in formation energy against La and Lu, which keep it in the valence. We haven't measured them in revPBE. A frozen 4f shell overstates the lanthanides' contraction. In our r²SCAN tests against measured cells, insulators' volumes were typically 2% too large with Pr or Nd and 1 to 2% too small with Dy to Tm, against 0.5% too large with Y, La or Lu.", "Our PAW files hold the 4f electrons of Er in the core, as those of a trivalent ion, so its 4f moments and levels are left out unless a method treats that shell by name."]}, "notes": ["Er is calculated as trivalent, with its 4f electrons held in the core, so their moment and levels are left out. Its PAW file is pslibrary's, regenerated by Quantum ESPRESSO 7.5's atomic code with an added f projector that was set by agreement with VASP.", "Holding 4f in the core can leave false steps in formation energy against La and Lu, which keep it in the valence. We haven't measured them in revPBE. A frozen 4f shell overstates the lanthanides' contraction. In our r²SCAN tests against measured cells, insulators' volumes were typically 2% too large with Pr or Nd and 1 to 2% too small with Dy to Tm, against 0.5% too large with Y, La or Lu."], "values": {"volume_Å3_per_atom": 12.27, "density_g_per_cm3": 5.92, "formation_energy_eV_per_atom": -2.859, "band_gap_eV": 5.88, "least_direct_gap_eV": 5.88, "magnetic_order_without_4f_moments": "none"}, "structure": {"origin_choice": 2, "cell": {"a": 6.984, "c": 6.036}, "sites": [["Er", "4a", 0, 0.75, 0.125], ["P", "4b", 0, 0.25, 0.375], ["O", "16h", 0, 0.0759, 0.2127]], "relaxed_in": "revPBE", "starting_structure": "a measured one from the Crystallography Open Database", "before_relaxation": {"space_group": "I4_1/amd", "origin_choice": 2, "cell": {"a": 6.851, "c": 5.997}, "sites": [["Er", "4a", 0, 0.75, 0.125], ["P", "4b", 0, 0.25, 0.375], ["O", "16h", 0, 0.0743, 0.216]]}}, "measured": ["Measured at an unlisted temperature: a = 6.851 Å and c = 5.997 Å (Ni et al., American Mineralogist 80, 21, 1995; COD 9001658). The relaxed volume is 4.6% larger. In the measured cell, the relaxed fractional coordinates put every atom within 0.03 Å of its measured place."], "notes_on_the_results": {"notes": ["Relaxed ErPO₄: space group I4_1/amd, 12 atoms in the primitive cell, 12.27 Å³ per atom, 5.92 g/cm³", "Neighbours: Er has 8 O (4 at 2.34 and 4 at 2.37 Å) [distorted ErO₈ triangular dodecahedron]. P has 4 O at 1.56 Å. O has 1 P at 1.56 Å and 2 Er at 2.34 and 2.37 Å. The shortest Er–Er distance is 3.80 Å.", "Formation energy: −2.859 eV per atom, from hcp Er (space group P6_3/mmc), black P (space group Cmce; measured enthalpies usually start from red P or else from white P, which lies higher) and O₂ molecules.", "Magnetism: no moments survive from a start with parallel spins. Er's 4f moment is left out, since its 4f electrons are held in the core.", "Band gap (revPBE): 5.88 eV, direct, at Γ."]}, "run_times": {"this_calculation": ["Our DFT code, revPBE single point, 2 runs (12 atoms): 6 s (256 k-points) and 7 s (4×4×4 k-mesh, spin-polarised) on 4 vCPUs (Intel Xeon).", "Our DFT code, revPBE relaxation (12 atoms, 4×4×4 k-mesh, 7 steps): 22 s on 4 vCPUs (Intel Xeon).", "Our DFT code, revPBE single point with band energies, 3 runs (12 atoms, 4×4×4 k-mesh): from 4 s (bands at 9 k-points) to 9 s (bands at 60 k-points) on 4 vCPUs (Intel Xeon), summing to 18 s.", "Together these used 3.5 vCPU-minutes."]}}